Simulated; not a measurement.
{"step": "Co(tmeda)Cl2* + AlH2* → Co(tmeda)Cl* + AlH2Cl*", "abbreviations": {"tmeda": "tetramethylethylenediamine, C6H16N2"}, "face": "CoAl(110)", "about": "Part of a network of reactions for the thermal atomic layer deposition of CoAl on itself. The slab was cut from the crystal at rev-vdW-DF2's lattice (a = 2.839 Å), and is 6.2 Å thick, with its lowest 50% of atoms held and Al and Co outermost. It's the face that NiAl and RhAl have lowest in rev-vdW-DF2, and its surface energy is 5% above that of CoAl's own lowest, (210), at the middle of the film's range of chemical potentials. In rev-vdW-DF2's tests of this slab with Cl, CO and an adatom, a finer k-mesh than the energies' moved an energy of adsorption by up to 0.02 eV (0.8%), a wider cell (where the site was the same) by 0.006 eV (0.3%), and more held layers by 0.04 eV (1.9%), where the percentages are of those energies' mean size. The clean slab has no moment in rev-vdW-DF2, but r²SCAN+rVV10 has a magnetic state that is 41 meV an atom lower, which isn't used.", "method": "Plane-wave PAW DFT in our DFT code. rev-vdW-DF2 made the structures and vibrations, from starts that learned potentials proposed, and r²SCAN+rVV10, optB88-vdW and RPBE are single points on those structures. optB88-vdW is close kin to rev-vdW-DF2, so their agreement shows little, and RPBE has no dispersion, so it binds large fragments too weakly. A star marks what is adsorbed. Each fragment is alone in its cell on a clean face, where a film that grows is crowded and rough. Energies are electronic, with no zero-point energy unless they say so. The slab is Al56Co56, with its lowest 56 atoms held, in a cell of 1.60 nm² by 25 Å, with a dipole correction. Its k-mesh is 2×2 shifted for structures and 2×2 shifted for energies, which are extrapolated from a Gaussian smearing of 0.2 eV. Each energy had a search for lower electronic states. rev-vdW-DF2's also tested for a magnet, and the other methods have spin only where it found one. Wavenumbers are with the slab held still, so by the reduced mass the stretch of a bond to one of its atoms is too low, by up to about half where that atom is much the lighter. Reactants and products are each at their lowest found, and apart, from runs that aren't among those timed here. For a metal complex that any cycle doses, a whole silane, H2, O2, O3 and N2O, that is only among the forms in which it lands from the gas. Atoms count as bonded within 1.22 times the sum of their covalent radii plus 0.1 Å, and hollows of different stacking aren't told apart.", "search": "The learned potential PET-MAD began 36 scans and 80 guesses with the bonds half made, and refined the lowest. Another learned potential climbed from 32 copies of the lowest tops. DFT tried 1 of the lowest paths, and a lower one may exist. Moves between sites and conformers are taken to be faster than the step. One calculator jumped between all these structures, which is the likely cause of any warning on its trajectory's energy.", "known_errors": ["Against 15 barriers of small molecules on Ru, Rh, Ir and NiAl, derived from measurements (three are those of functionals that match molecular beams, one of them RPBE), the mean absolute error was 0.41 eV (46% of the mean size) in rev-vdW-DF2, 0.50 (55%) in r²SCAN+rVV10, 0.35 (39%) in optB88-vdW and 0.16 (18%) in RPBE. On average rev-vdW-DF2 put the 7 from the gas 0.56 eV (77%) too low, the 5 splittings on the surface 0.29 eV (31%) too low and the 3 recombinations 0.28 eV (22%) too high. In rev-vdW-DF2, 29 differences between them of over 0.2 eV (0.87 on average) were 58% off, and 86% had the right sign. So rev-vdW-DF2 missed our pass mark (0.2 eV and 25%, with differences under 50% off and 85% right in sign). RPBE met it. Trends between faces are barely tested. No measured case had a halogen, a precursor or a large ligand, or was on Mo or a silicide.", "In all 26 whole reactions that were checked against tabulated enthalpies (of metal halides, carbonyls and RuO₄), all four methods put the way from the gaseous precursor to the film too far uphill, by a mean 1.6 to 1.9 eV a molecule (47% to 57% of the mean size). Their spread doesn't show this error, and how it's shared among the steps is unknown.", "A random 162 steps were searched again on PET-MAD alone, about three times as hard and from another seed. In rev-vdW-DF2 its top was over 0.1 eV lower (about 14% of a typical barrier) in 24, and that much higher in 11. Only 10 of the lower ones were converged saddles that lead to the products, and those were at most 0.5 eV lower.", "As a test of the program alone, VASP made r²SCAN+rVV10 single points on the same structures for 1099 steps of smaller fragments without spin. Its barriers differed from our DFT code's by a mean 0.004 eV (0.6% of their mean size), and by at most 0.03."], "outcome": "On the lowest proposed path DFT couldn't converge this step's saddle, so the barrier is only an estimate, which may be too high or too low. The top is no stationary point: DFT relaxed it with its reacting coordinates held where PET-MAD's path was highest, and with springs on any other bond within the adsorbate that was about to part. Its distances from the slab were held too, as a first relaxation slid away from that point or was otherwise unsound. ", "reaction_energy_eV": {"rev-vdW-DF2": -1.46, "optB88-vdW": -1.41, "RPBE": -1.6, "signs": "agree"}, "in_rev-vdW-DF2": {"apart": {"Co(tmeda)Cl2*": "Co to 1 Al and 1 Co; Cl to 2 Al and 1 Co; Cl to 1 Co", "AlH2*": "Al to 2 Al and 2 Co; H to 1 Co", "AlH2Cl*": "Al to 2 Al and 2 Co; H to 1 Co (×2)", "Co(tmeda)Cl*": "Co to 2 Al and 1 Co; Cl to 1 Co"}, "at_the_top": {"bonds_to_the_slab_Å": {"Cl26–Al(s)": [2.53], "Cl27–Co(s)": [2.26], "Cl27–Al(s)": [2.83], "Al28–Co(s)": [2.28, 2.53], "Al28–Al(s)": [2.76, 2.92], "H29–Co(s)": [1.54]}, "own_bonds_Å": {"Co1–N6": 2.18, "C2–N6": 1.49, "N6–C7": 1.48, "N6–C11": 1.5, "C11–C14": 1.51, "Co1–N17": 2.16, "C14–N17": 1.48, "N17–C18": 1.48, "N17–C22": 1.48, "Co1–Cl26": 2.59, "Co1–Cl27": 2.34, "Cl26–Al28": 2.73, "Al28–H29": 1.89, "Al28–H30": 1.59}, "bader_charge_e": -0.05, "bader_charges_e": {"Co1": 0.72, "C2": 0.29, "N6": -0.94, "C7": 0.27, "C11": 0.29, "C14": 0.3, "N17": -0.94, "C18": 0.29, "C22": 0.27, "Cl26": -0.78, "Cl27": -0.61, "Al28": 1.69}, "work_function_eV": {"clean": 5.01, "with_it": 3.67}, "d_band_centre_of_the_bonded_atoms_when_clean_eV": -0.72, "moment_of_the_cell_μB": 3.22, "largest_move_of_a_slab_atom_Å": 0.21, "wavenumbers_cm-1": "91i 5i 31 38 50 70 80 100 111 116 129 151 154 163 166 186 191 215 228 233 239 290 303 312 315 353 362 414 416 434 446 462 485 499 539 586 758 782 783 916 936 975 983 1002 1031 1050 1073 1077 1103 1138 1161 1185 1211 1224 1254 1274 1333 1361 1377 1378 1402 1408 1414 1418 1426 1430 1433 1441 1444 1445 1453 1469 1711 1843 2862 2862 2888 2900 2905 2927 2940 2943 2953 2975 2998 2999 3002 3017 3048 3056", "structure_Å": "Co1 0.00 0.00 2.55; C2 1.93 -0.88 4.69; H3 2.74 -0.41 4.14; H4 1.39 -0.11 5.27; H5 2.35 -1.63 5.39; N6 1.00 -1.54 3.73; C7 1.79 -2.50 2.93; H8 1.14 -3.08 2.27; H9 2.52 -1.96 2.31; H10 2.34 -3.20 3.59; C11 -0.02 -2.30 4.52; H12 -0.07 -1.88 5.53; H13 0.29 -3.35 4.63; C14 -1.37 -2.22 3.85; H15 -2.14 -2.70 4.48; H16 -1.36 -2.74 2.87; N17 -1.72 -0.80 3.59; C18 -1.85 -0.06 4.87; H19 -0.87 0.09 5.34; H20 -2.51 -0.60 5.56; H21 -2.27 0.93 4.65; C22 -3.04 -0.76 2.93; H23 -3.28 0.27 2.64; H24 -3.03 -1.41 2.04; H25 -3.83 -1.13 3.62; Cl26 -1.02 2.38 2.68; Cl27 1.98 1.15 2.07; Al28 -0.23 4.84 1.81; H29 -1.96 4.43 1.19; H30 -0.34 5.37 3.31; Al(s) -1.17 1.86 0.21; Al(s) 3.52 0.17 -0.09; Co(s) 1.18 1.02 -0.04; Al(s) -1.21 6.82 -0.10; Al(s) 1.17 3.48 -0.14; Co(s) -1.23 4.31 -0.17; Co(s) 1.08 5.90 -0.09"}}, "notes": ["Whatever has over nine atoms other than H is in a wider cell than the rest. Each energy is taken against its own cell's clean slab.", "Past the top further bonds part, to give Co(tmeda)* + AlH2Cl* + Cl*, so the path doesn't end at the equation's products, and any backward rate follows only from detailed balance."], "doubts": ["Some of these results are doubtful; see the notes after them."], "notes_on_the_results": {"doubts": ["Co(tmeda)Cl2* has a moment, but r²SCAN+rVV10 would make the whole slab a magnet. So that method ran without spin, and its energy includes rev-vdW-DF2's change with spin, of -0.65 eV.", "Co(tmeda)Cl2* has a moment in RPBE that differs from rev-vdW-DF2's by over 2 μB, so that energy may include the slab's own magnetism.", "Co(tmeda)Cl* has a moment, but r²SCAN+rVV10 would make the whole slab a magnet. So that method ran without spin, and its energy includes rev-vdW-DF2's change with spin, of -0.22 eV.", "The top has a moment, but r²SCAN+rVV10 would make the whole slab a magnet. So that method ran without spin, and its energy includes rev-vdW-DF2's change with spin, of -0.49 eV.", "The top has a moment in RPBE that differs from rev-vdW-DF2's by over 2 μB, so that energy may include the slab's own magnetism."]}, "run_times": ["a search for a fragment's poses with the learned potential PET-MAD (139 atoms): 1,098 s on 16 vCPUs (AMD EPYC).", "a search for a step's saddles with the learned potential PET-MAD (142 atoms): 6,159 s on 16 vCPUs (AMD EPYC).", "rev-vdW-DF2 search for a saddle and its ends in our DFT code, with the learned potential PET-MAD choosing the steps (142 atoms): 21,027 s on 16 vCPUs (AMD EPYC).", "rev-vdW-DF2 relaxation of a slab in our DFT code (112 atoms): 90 s on 16 vCPUs (AMD EPYC).", "rev-vdW-DF2 single point on a slab in our DFT code, with a search for lower electronic states, 4 runs (112 to 142 atoms): 39 to 2,448 s each on 16 vCPUs (AMD EPYC, Intel Xeon).", "r²SCAN+rVV10 single point on a slab in our DFT code, with a search for lower electronic states, 2 runs (112 to 142 atoms): 229 to 467 s each on 16 vCPUs (AMD EPYC, Intel Xeon).", "optB88-vdW single point on a slab in our DFT code, with a search for lower electronic states, 2 runs (112 to 142 atoms): 59 to 1,154 s each on 16 vCPUs (AMD EPYC).", "RPBE single point on a slab in our DFT code, with a search for lower electronic states, 2 runs (112 to 142 atoms): 37 to 1,074 s each on 16 vCPUs (AMD EPYC, Intel Xeon).", "searches for saddles and their ends with a learned potential, and not DFT (142 atoms): 33 s on one shared H100.", "rev-vdW-DF2 relaxation of a held top in our DFT code, with the learned potential PET-MAD choosing the steps (142 atoms): 779 s on 16 vCPUs (Intel Xeon).", "rev-vdW-DF2 force constants of an adsorbate by finite differences in our DFT code, 5 runs (142 atoms): 1,543 to 3,329 s each on 16 vCPUs (AMD EPYC, Intel Xeon)."]}